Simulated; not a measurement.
{"series": "Al adatoms on θ-TaN(0001), with different endings", "what_changes": "the surface's ending", "about": "These values are gathered from the members' own records, and the series may have further members that aren't given here. A pair of members is compared in the methods that have both. The methods disagree on it if two put it in opposite orders, each by more than any stated margin, and it's otherwise too close to tell if one is within that margin. Signs are counted likewise. A percentage is null where the mean size is within the margin. Agreement between methods doesn't show that they're right.", "quantities": [{"quantity": "barrier for hopping, in the easiest direction, in eV", "methods_and_checks": ["Plane-wave PAW in the DFT code. Sites and paths were searched on a learned potential that was corrected to each member's first method, and were converged in every semilocal one, while any hybrid's values are single points. A barrier for hopping is the highest saddle on the lowest route that was found from the adatom's lowest site to a copy of it, less that site's energy. On flat faces, mostly of metals, r²SCAN+rVV10's barriers have a median error of 26% against 87 measurements, which misses our mark of 20%. Only 9 of them weren't on metals."], "members": [{"member": "bare θ-TaN(0001), ending in Ta", "note": "Its own record lists a doubt.", "rev-vdW-DF2": 0.173, "r²SCAN+rVV10": 0.224, "RPBE": 0.173}, {"member": "θ-TaN(0001), with a full layer of NH in the places of the next N", "note": "Its own record lists a doubt, and the adatom is only metastable on the surface. The search's lowest site opens no bond of the surface's caps. A separate start, with the atom inside one of the surface's bonds to H, ended with one N–H bond open, 0.86 eV lower in rev-vdW-DF2. So any barriers are those of a metastable adatom, and the barrier to that reaction wasn't calculated. Any adsorption energy in this series is that of the opened structure.", "rev-vdW-DF2": 0.733, "r²SCAN+rVV10": 1.035, "RPBE": 0.728}], "agreement": {"margin": 0.02, "all methods": {"on_each_member's_sign": {"agree": 2, "disagree": 0}, "on_each_pair's_order": {"agree": 1, "disagree": 0}}, "r²SCAN+rVV10 against rev-vdW-DF2": {"on_each_member's_sign": {"agree": 2, "disagree": 0}, "on_each_pair's_order": {"agree": 1, "disagree": 0}, "mean_difference": 0.176, "mean_absolute_difference_as_percent_of_the_mean_size": 39.0, "mean_absolute_difference_in_changes_between_members_as_percent_of_their_mean_size": 44.8}, "RPBE against rev-vdW-DF2": {"on_each_member's_sign": {"agree": 2, "disagree": 0}, "on_each_pair's_order": {"agree": 1, "disagree": 0}, "mean_difference": -0.0025, "mean_absolute_difference_as_percent_of_the_mean_size": 0.6, "mean_absolute_difference_in_changes_between_members_as_percent_of_their_mean_size": 0.9}}}, {"quantity": "adsorption energy, in eV", "methods_and_checks": ["Plane-wave PAW in the DFT code. Sites and paths were searched on a learned potential that was corrected to each member's first method, and were converged in every semilocal one, while any hybrid's values are single points. An adsorption energy is from the clean slab and the free atom, and is negative where the atom binds. Against 26 measured adsorption energies of metal atoms, nearly all on metals, r²SCAN+rVV10's median error is 26% (0.53 eV; always guessing the measured median gives 15%), and it binds too strongly in 21. That misses our mark of 10%."], "members": [{"member": "bare θ-TaN(0001), ending in Ta", "note": "Its own record lists a doubt.", "rev-vdW-DF2": -3.728, "r²SCAN+rVV10": -4.177, "RPBE": -3.454}, {"member": "θ-TaN(0001), with a full layer of NH in the places of the next N", "note": "Its own record lists a doubt, and the adatom is only metastable on the surface. The search's lowest site opens no bond of the surface's caps. A separate start, with the atom inside one of the surface's bonds to H, ended with one N–H bond open, 0.86 eV lower in rev-vdW-DF2. So any barriers are those of a metastable adatom, and the barrier to that reaction wasn't calculated. Any adsorption energy in this series is that of the opened structure.", "rev-vdW-DF2": -4.363, "r²SCAN+rVV10": -4.871, "RPBE": -3.903}], "agreement": {"margin": 0.02, "all methods": {"on_each_member's_sign": {"agree": 2, "disagree": 0}, "on_each_pair's_order": {"agree": 1, "disagree": 0}}, "r²SCAN+rVV10 against rev-vdW-DF2": {"on_each_member's_sign": {"agree": 2, "disagree": 0}, "on_each_pair's_order": {"agree": 1, "disagree": 0}, "mean_difference": -0.478, "mean_absolute_difference_as_percent_of_the_mean_size": 11.8, "mean_absolute_difference_in_changes_between_members_as_percent_of_their_mean_size": 9.3}, "RPBE against rev-vdW-DF2": {"on_each_member's_sign": {"agree": 2, "disagree": 0}, "on_each_pair's_order": {"agree": 1, "disagree": 0}, "mean_difference": 0.367, "mean_absolute_difference_as_percent_of_the_mean_size": 9.1, "mean_absolute_difference_in_changes_between_members_as_percent_of_their_mean_size": 29.3}}}]}